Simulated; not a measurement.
{"series": "Ions by the loss of L from GaClL (L neutral), in the gas", "what_changes": "the ligand L", "about": "These values are gathered from the members' own records, and the series may have further members that aren't given here. A pair of members is compared in the methods that have both. The methods disagree on it if two put it in opposite orders, each by more than any stated margin, and it's otherwise too close to tell if one is within that margin. Signs are counted likewise. A percentage is null where the mean size is within the margin. Agreement between methods doesn't show that they're right.", "quantities": [{"quantity": "the threshold at 0 K of dissociative ionisation, in eV", "methods_and_checks": ["A threshold is the least energy that an electron has to bring for the parts at rest, with no barrier or resonance calculated, and a negative one means that the step gives out energy. Single points in PySCF, in a triple-zeta basis with diffuse functions (quadruple zeta for CCSD(T)), on ωB97X-D3(BJ) structures, with a shared spin–orbit shift and, unless the value is vertical, zero-point energy. A member may never have been made. Each ion has the lowest form that any start reached. Other isomers weren't searched for, and may lie lower. The check that follows covers only the members that are marked as within it. On 16 measured thresholds of dissociative ionisation (of halomethanes, three hydrides and three carbonyls), ωB97M-V is off by a mean of 0.25 eV (2.1%), which passes the limit of 3% that was set beforehand, as do its trends."], "members": [{"member": "e⁻ + GaCl(PH3) → GaCl⁺ + PH3 + 2 e⁻ (L = PH3, phosphine)", "ωB97M-V": 10.04, "PBE0-D3(BJ)": 10.0, "r²SCAN-D4": 9.99, "B2GP-PLYP-D3(BJ)": 10.02, "CCSD(T)": 10.05}, {"member": "e⁻ + GaCl(AsH3) → GaCl⁺ + AsH3 + 2 e⁻ (L = AsH3, arsine)", "ωB97M-V": 10.02, "PBE0-D3(BJ)": 9.97, "r²SCAN-D4": 9.95, "B2GP-PLYP-D3(BJ)": 10.0, "CCSD(T)": 10.02}, {"member": "e⁻ + GaCl(NH3) → GaCl⁺ + NH3 + 2 e⁻ (L = NH3, ammine)", "ωB97M-V": 10.3, "PBE0-D3(BJ)": 10.23, "r²SCAN-D4": 10.26, "B2GP-PLYP-D3(BJ)": 10.23, "CCSD(T)": 10.3}, {"member": "e⁻ + GaCl(NMe3) → GaCl⁺ + NMe3 + 2 e⁻ (L = NMe3, trimethylamine)", "ωB97M-V": 10.48, "PBE0-D3(BJ)": 10.41, "r²SCAN-D4": 10.44, "B2GP-PLYP-D3(BJ)": 10.48, "CCSD(T)": 10.54}, {"member": "e⁻ + GaCl(OH2) → GaCl⁺ + H2O + 2 e⁻ (L = OH2, aqua)", "ωB97M-V": 10.22, "PBE0-D3(BJ)": 10.12, "r²SCAN-D4": 10.15, "B2GP-PLYP-D3(BJ)": 10.13, "CCSD(T)": 10.2}], "agreement": {"margin": 0.05, "all methods": {"on_each_member's_sign": {"agree": 5, "disagree": 0}, "on_each_pair's_order": {"agree": 9, "disagree": 0, "too_close_to_tell": 1}}, "PBE0-D3(BJ) against ωB97M-V": {"on_each_member's_sign": {"agree": 5, "disagree": 0}, "on_each_pair's_order": {"agree": 9, "disagree": 0, "too_close_to_tell": 1}, "mean_difference": -0.066, "mean_absolute_difference_as_percent_of_the_mean_size": 0.6, "mean_absolute_difference_in_changes_between_members_as_percent_of_their_mean_size": 11.9}, "r²SCAN-D4 against ωB97M-V": {"on_each_member's_sign": {"agree": 5, "disagree": 0}, "on_each_pair's_order": {"agree": 9, "disagree": 0, "too_close_to_tell": 1}, "mean_difference": -0.054, "mean_absolute_difference_as_percent_of_the_mean_size": 0.5, "mean_absolute_difference_in_changes_between_members_as_percent_of_their_mean_size": 7.6}, "B2GP-PLYP-D3(BJ) against ωB97M-V": {"on_each_member's_sign": {"agree": 5, "disagree": 0}, "on_each_pair's_order": {"agree": 9, "disagree": 0, "too_close_to_tell": 1}, "mean_difference": -0.04, "mean_absolute_difference_as_percent_of_the_mean_size": 0.4, "mean_absolute_difference_in_changes_between_members_as_percent_of_their_mean_size": 19.5}, "CCSD(T) against ωB97M-V": {"on_each_member's_sign": {"agree": 5, "disagree": 0}, "on_each_pair's_order": {"agree": 9, "disagree": 0, "too_close_to_tell": 1}, "mean_difference": 0.01, "mean_absolute_difference_as_percent_of_the_mean_size": 0.2, "mean_absolute_difference_in_changes_between_members_as_percent_of_their_mean_size": 14.4}}}, {"quantity": "the threshold at 0 K of dissociative attachment, with the electron on what remains, in eV", "methods_and_checks": ["A threshold is the least energy that an electron has to bring for the parts at rest, with no barrier or resonance calculated, and a negative one means that the step gives out energy. Single points in PySCF, in a triple-zeta basis with diffuse functions (quadruple zeta for CCSD(T)), on ωB97X-D3(BJ) structures, with a shared spin–orbit shift and, unless the value is vertical, zero-point energy. A member may never have been made. Each ion has the lowest form that any start reached. Other isomers weren't searched for, and may lie lower. Thresholds of attachment aren't checked against measurements."], "members": [{"member": "e⁻ + GaCl(PH3) → GaCl⁻ + PH3 (L = PH3, phosphine)", "ωB97M-V": -0.04, "PBE0-D3(BJ)": -0.08, "r²SCAN-D4": -0.16, "B2GP-PLYP-D3(BJ)": 0.01, "CCSD(T)": -0.08}, {"member": "e⁻ + GaCl(AsH3) → GaCl⁻ + AsH3 (L = AsH3, arsine)", "ωB97M-V": -0.07, "PBE0-D3(BJ)": -0.12, "r²SCAN-D4": -0.21, "B2GP-PLYP-D3(BJ)": 0.0, "CCSD(T)": -0.11}, {"member": "e⁻ + GaCl(NH3) → GaCl⁻ + NH3 (L = NH3, ammine)", "ωB97M-V": 0.22, "PBE0-D3(BJ)": 0.15, "r²SCAN-D4": 0.1, "B2GP-PLYP-D3(BJ)": 0.22, "CCSD(T)": 0.18}, {"member": "e⁻ + GaCl(NMe3) → GaCl⁻ + NMe3 (L = NMe3, trimethylamine)", "ωB97M-V": 0.4, "PBE0-D3(BJ)": 0.32, "r²SCAN-D4": 0.28, "B2GP-PLYP-D3(BJ)": 0.47, "CCSD(T)": 0.41}, {"member": "e⁻ + GaCl(OH2) → GaCl⁻ + H2O (L = OH2, aqua)", "ωB97M-V": 0.14, "PBE0-D3(BJ)": 0.03, "r²SCAN-D4": 0.0, "B2GP-PLYP-D3(BJ)": 0.12, "CCSD(T)": 0.08}], "agreement": {"margin": 0.05, "all methods": {"on_each_member's_sign": {"agree": 2, "disagree": 0, "too_close_to_tell": 3}, "on_each_pair's_order": {"agree": 9, "disagree": 0, "too_close_to_tell": 1}}, "PBE0-D3(BJ) against ωB97M-V": {"on_each_member's_sign": {"agree": 3, "disagree": 0, "too_close_to_tell": 2}, "on_each_pair's_order": {"agree": 9, "disagree": 0, "too_close_to_tell": 1}, "mean_difference": -0.07, "mean_absolute_difference_as_percent_of_the_mean_size": 40.2, "mean_absolute_difference_in_changes_between_members_as_percent_of_their_mean_size": 14.2}, "r²SCAN-D4 against ωB97M-V": {"on_each_member's_sign": {"agree": 3, "disagree": 0, "too_close_to_tell": 2}, "on_each_pair's_order": {"agree": 9, "disagree": 0, "too_close_to_tell": 1}, "mean_difference": -0.128, "mean_absolute_difference_as_percent_of_the_mean_size": 73.6, "mean_absolute_difference_in_changes_between_members_as_percent_of_their_mean_size": 5.0}, "B2GP-PLYP-D3(BJ) against ωB97M-V": {"on_each_member's_sign": {"agree": 3, "disagree": 0, "too_close_to_tell": 2}, "on_each_pair's_order": {"agree": 9, "disagree": 0, "too_close_to_tell": 1}, "mean_difference": 0.034, "mean_absolute_difference_as_percent_of_the_mean_size": 24.1, "mean_absolute_difference_in_changes_between_members_as_percent_of_their_mean_size": 20.8}, "CCSD(T) against ωB97M-V": {"on_each_member's_sign": {"agree": 4, "disagree": 0, "too_close_to_tell": 1}, "on_each_pair's_order": {"agree": 9, "disagree": 0, "too_close_to_tell": 1}, "mean_difference": -0.034, "mean_absolute_difference_as_percent_of_the_mean_size": 21.8, "mean_absolute_difference_in_changes_between_members_as_percent_of_their_mean_size": 11.7}}}]}